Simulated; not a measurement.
{"formula": "Y3Ga3Cr2O12", "space_group": "Ia-3d", "property": "effective masses", "method": {"name": "r²SCAN+U without spin–orbit coupling or phonons, as the bare bands' conductivity masses, averaged over each edge's carriers at 300 K", "program": "The DFT code and BoltzTraP2 26.3.1"}, "notes": ["The distance to the next band is the least at one k-point, among the states within 0.1 eV of the edge.", "The moments are held in their order, which a real crystal may have lost at 300 K. Another order, even of nearly the same energy, can halve or double a heavy mass.", "These masses can depend strongly on the U, and with the same U two codes differed by a quarter in one of our tests. Real carriers in such a crystal may hop as small polarons, which are left out.", "The remaining notes are on the crystal's structure and ground state.", "In our tests on oxides, the gap in r²SCAN with a U missed measured ones by 0.5 eV on average, and was about as often too wide as too narrow.", "r²SCAN+U can choose the wrong magnetic order, or give one to a crystal that really has none."], "caution": "Some of these results are doubtful; see the notes after them.", "structure": {"cell": {"a": 12.286}, "sites": [["Y", "24c", 0.125, 0, 0.25], ["Ga", "24d", 0.375, 0, 0.25], ["Cr", "16a", 0, 0, 0], ["O", "96h", 0.0276, 0.056, 0.6505]], "relaxed_in": "r²SCAN+U (U = 1 eV on Cr)", "starting_structure": "a calculated one from the Materials Project"}, "values": {"electron_mass_mₑ": 0.51, "electron_density_of_states_mass_mₑ": 0.48, "effective_density_of_conduction_states_at_300_K_per_cm3": 8.3e+18, "conduction_bottom_at": "Γ", "distance_to_the_next_conduction_band_of_its_spin_eV": 0.14, "hole_mass_mₑ": 7.7, "hole_density_of_states_mass_mₑ": 10, "effective_density_of_valence_states_at_300_K_per_cm3": 7.9e+20, "valence_top_at": "H", "distance_to_the_next_valence_band_of_its_spin_eV": 0.0}, "ground_state": {"method": "r²SCAN+U", "program": "dft", "energy_above_hull_meV_per_atom": 0, "magnetic_order": "antiferromagnetic", "kind_of_order_is_decided_in_this_method": false}, "notes_on_the_results": {"notes": ["Two bands of one spin meet at the valence top, to within 5 meV.", "The remaining notes are on the crystal's structure and ground state.", "The magnetic order is undecided, since the lowest states are too close to rank with confidence."], "on_the_method": {"known_error": "We have no test on magnets or on bands as narrow as its holes', whose masses depend strongly on the functional and the U, and whose real carriers often hop as small polarons."}}, "run_times": {"this_property": ["r²SCAN+U single point with band energies, 8 runs (80 atoms, 4×4×4 k-mesh, spin-polarised): from 52 s (bands at 2 k-points) to 12 min (bands at 160 k-points) on 16 vCPUs (Intel Xeon), summing to 52 min.", "BoltzTraP2, band interpolation and Boltzmann transport (80 atoms, 42 bands, 131 irreducible k-points): 9 s on 4 vCPUs (Intel Xeon).", "Together these used 14 vCPU-hours."]}}